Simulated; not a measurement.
{"formula": "Mg6CoO8", "space_group": "Fm-3m", "property": "a calculation that gave no result", "of": {"calculation": "magnetocrystalline anisotropy", "settings": {"functional": "r2SCAN", "self-consistent": false}}, "method": {"name": "magnetocrystalline anisotropy, for the crystal as relaxed in r²SCAN+U (U = 2.3 eV on Co)", "program": "dft"}, "notes": ["The remaining notes are on the crystal's structure and ground state.", "In our tests on oxides, the gap in r²SCAN with a U missed measured ones by 0.5 eV on average, and was about as often too wide as too narrow.", "r²SCAN+U can choose the wrong magnetic order, or give one to a crystal that really has none."], "structure": {"cell": {"a": 8.338}, "sites": [["Mg", "24d", 0, 0.25, 0.25], ["Co", "4a", 0, 0, 0], ["O", "8c", 0.25, 0.25, 0.25], ["O", "24e", 0.2278, 0, 0]], "relaxed_in": "r²SCAN+U (U = 2.3 eV on Co)", "starting_structure": "a calculated one from the Alexandria database"}, "ground_state": {"method": "r²SCAN+U", "program": "dft", "energy_above_hull_meV_per_atom": 0, "magnetic_order": "antiferromagnetic"}, "notes_on_the_results": {"notes": ["The anisotropy is not settled, since second variation comes out unstable, and self-consistent runs alone aren't made for an order of so low a symmetry. The finest k-mesh has 168 points, with a smearing of 0.1 eV. An unstable response may be the method's fault, or the calculated collinear order may be no minimum."]}, "run_times": {"this_calculation": ["r²SCAN single point with force-theorem magnetic anisotropy, stopped by an error, 3 runs (30 atoms, 36 k-points, spin-polarised): 61 s to 4.5 min each on 16 vCPUs (AMD EPYC), summing to 7.0 min.", "r²SCAN single point, 2 runs (30 atoms, spin-polarised): 49 s (36 k-points) and 9.6 min (168 k-points) on 16 vCPUs (AMD EPYC).", "pymatgen, Ewald sums of magnetic dipoles: 1 s on 4 vCPUs (Intel Xeon).", "Together these used 4.6 vCPU-hours."]}}